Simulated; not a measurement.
{"formula": "Mg2Ge", "space_group": "Fm-3m", "property": "spin–orbit splittings at the band edges", "method": {"name": "r²SCAN with spin–orbit coupling", "program": "dft", "known_error": "In our tests on 11 semiconductors with no atom heavier than tellurium, r²SCAN's split-off energies were typically 5% under the measured ones (in Carrier and Wei, arXiv:cond-mat/0403409), while its gaps are usually too narrow, and its spin splittings have had only one test against measurement (Sakano et al., arXiv:1205.3005)."}, "notes": ["The bands, and so the gap, were made self-consistent with spin–orbit coupling, with no atom moved.", "The crystal has an inversion, which with time reversal keeps every level twofold, so no band's spins are split."], "caution": "The crystal's structure or ground state is in some doubt; see the notes after the results.", "values": {"r²SCAN_gap_without_the_coupling_eV": 0.44, "r²SCAN_gap_with_the_coupling_eV": 0.37, "valence_top_at": "Γ", "conduction_bottom_at": "X", "valence_split_off_energy_eV": 0.19, "valence_spin_splitting_meV": 0, "valence_spin_splitting_coefficient_α_eV_Å": 0, "conduction_spin_splitting_meV": 0, "conduction_spin_splitting_coefficient_α_eV_Å": 0}, "measured": ["The measured band gap is 0.57 eV, an indirect gap, extrapolated to 0 K, by optical absorption, on a single crystal, taken here to be of the form with space group Fm-3m (Lott and Lynch, Physical Review, 1966).", "A measured gap includes the effects of vibrations and of spin–orbit coupling, which usually narrow it, and an optical one is lower again by the exciton's binding. Where the gap is indirect, a value that isn't said to be direct or indirect may be the lowest direct gap.", "Measured: band gap 0.55 eV (cubic).", "Measured: band gap 0.54 eV (polycrystal).", "Measured: band gap 0.54 eV (antifluorite, 298 K, indirect)."], "structure": {"cell": {"a": 6.367}, "sites": [["Mg", "8c", 0.25, 0.25, 0.25], ["Ge", "4a", 0, 0, 0]], "relaxed_in": "r²SCAN", "starting_structure": "a measured one from the Crystallography Open Database"}, "ground_state": {"method": "r²SCAN", "program": "dft", "energy_above_hull_meV_per_atom": 0, "magnetic_order": "none"}, "notes_on_the_results": {"notes": ["Without the coupling, the valence edge at Γ is a threefold level. With it, the edge there is fourfold, counting spins, and a twofold level lies 191 meV lower, which is the split-off energy.", "Without the coupling, the conduction edge isn't a threefold level that lies clear of the other bands, so it gets no split-off energy.", "The remaining notes are on the crystal's structure and ground state.", "In r²SCAN, a gap as narrow as this crystal's is often half the real one, or less."]}, "run_times": {"this_property": ["r²SCAN+SOC single point with band energies (3 atoms, 6×6×6 k-mesh, with a search for the band edges): 14 s on 4 vCPUs (Intel Xeon)."]}}